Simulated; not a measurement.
{"material": "amorphous SiO₂/largely crystalline HfO₂ with an oxide layer of 75% Th and 25% Al", "family": "dipole layers between amorphous silica and largely crystalline hafnia", "design": {"dopant": "Th", "codopant": "Al", "share": 25}, "added_cations_1e14_per_cm2": {"Al": 1.81, "Th": 5.44}, "method": "Learned potentials made this structure. NEP89 quenched the two films, and PET-MAD relaxed them, and then, with every mass set to 25 u, melted the middle of the stack at 5000 K, held it at 3200 K for 4.5 ps, cooled it to 1400 K in 9 ps and then to 100 K, and relaxed it. r²SCAN at 500 eV (PAW, Γ point, dipole correction) then relaxed it for up to 12 steps, towards 0.12 eV/Å. Atoms tagged 0 stayed where the potentials put them, and those tagged 2 moved as one body. The undoped stacks' and crystalline oxides' values were calculated beforehand in the DFT code, with the same PAW files. A threshold shift is the vacuum step of a blank, which is the same stack with a layer of HfO₂, less this stack's.", "check_against_measurements": "This method missed its check: for six elements, differences between mean shifts were 0.32 V off, where 0.25 was allowed and predicting no change gives 0.44. That supports a large change's direction, and not its size. The other quantities are unchecked. Measured with Al alone, in other stacks: +40 mV for each 10¹⁴/cm² (Suarez-Segovia et al., IEEE Electron Device Letters), and +0.12 V for 0.56 nm of its oxide (Zheng et al., IEEE Transactions on Electron Devices, 2022). No measured shift was compared for Th.", "limits": "There is no silicon channel, gate metal or fixed charge, and the layer was put at the interface by hand. The potentials have no explicit long-range electrostatics. PET-MAD's energies favour large dipoles more than r²SCAN's do, so it probably exaggerates differences between layers. The slab's free faces can set its gap. The melt's height is fixed by an assumed volume for each oxide, which the added thickness mostly repeats.", "note": "This is one small glass. Its step scatters from glass to glass by 0.6 to 1.2 V, depending on the layer, so only the mean of many is a prediction. A state's shares are as the DFT code divides it among the atoms, and another division would give other shares.", "zero_of_the_shifts": "The blank only adds HfO₂ to HfO₂, which should shift nothing, yet its vacuum step lies 0.26 ± 0.05 V from that of the stack with no layer, for an unknown cause. So the zero of these shifts is unsure by about that much, and those from the blank were mostly more negative than the measured ones. This layer's mean shift is negative from the blank and positive from the stack with no layer, so the calculation doesn't show which way it moves a threshold.", "threshold_shift_of_all_cells_V": {"mean": -0.252, "standard_error": 0.064, "cells": 127, "mean_from_the_stack_with_no_layer": 0.019}, "r2SCAN": {"vacuum_step_hafnia_less_silica_eV": -2.101, "slab_gap_eV": 4.315, "highest_filled_state_shares": {"O": 0.95, "Si": 0.01, "Hf": 0.03, "Th": 0.01, "Al": 0.0}, "lowest_empty_state_shares": {"O": 0.4, "Si": 0.0, "Hf": 0.59, "Th": 0.01, "Al": 0.0}, "threshold_shift_V": 0.244, "largest_force_left_eV_per_angstrom": 0.186, "dopants": {"Al": {"effective_coordination_number": 4.01, "oxygen_bond_angstrom": 1.777, "share_of_its_oxygens_on_Si": 0.88, "share_of_its_oxygens_on_Hf": 0.38}, "Th": {"effective_coordination_number": 6.15, "oxygen_bond_angstrom": 2.369, "share_of_its_oxygens_on_Si": 0.58, "share_of_its_oxygens_on_Hf": 0.61}}, "Si_O_Si_bridges": 36, "oxygens_on_one_Si": 25, "O_O_bonds": 0}, "structure_from_the_learned_potentials": {"cell_angstrom": [10.5, 10.5, 29.0], "elements": "O O Si O Si O O O O O Si Si O O O O O O O Si O O Si O O O O O Si O O O O Si O Si O Si O O Si O O O Si O O O Si O Si Si Si Si Si O O O O O O O O O Si Si Si Si O Si O Si Hf O O O Hf Hf O O O O O O Hf Hf O O O O O O O O O O O O O O O Hf Hf O O Hf Hf O O Hf Hf O O O Hf O O Hf Hf Hf O Hf O O O O O Hf O O Hf Hf O Hf O O O O Hf Hf O O Hf Hf O O Th O O O O Th O Th O O Al O O Th Th O O O O Th Al", "tags": "00010011011110000011101100110101000001010110010010111111110011111000000011221221212122212111122122222211211112222122112211212112221121111212111211111111111111111111111", "positions_angstrom": [[3.497, 2.172, 6.121], [4.709, 10.22, 8.448], [0.591, 2.062, 8.483], [7.37, 2.542, 9.21], [2.102, 1.363, 6.131], [1.678, 7.81, 5.023], [0.644, 2.077, 10.111], [4.598, 4.711, 16.277], [9.574, 1.588, 8.139], [8.819, 0.772, 10.431], [6.01, 3.393, 9.094], [0.241, 4.308, 16.207], [5.425, 3.723, 10.586], [1.025, 2.388, 5.466], [9.637, 4.157, 6.214], [4.038, 8.484, 5.675], [7.383, 0.137, 8.09], [5.687, 0.768, 6.281], [4.746, 8.32, 10.368], [4.215, 4.634, 11.247], [9.731, 2.652, 12.214], [10.448, 8.305, 8.756], [4.45, 9.944, 10.094], [3.586, 9.921, 13.435], [1.365, 6.654, 7.404], [8.922, 6.267, 7.834], [8.483, 7.124, 10.311], [2.298, 7.69, 9.692], [2.509, 8.99, 5.781], [10.299, 7.173, 12.219], [2.26, 10.498, 5.256], [2.915, 10.154, 10.561], [4.19, 7.248, 8.052], [8.236, 1.189, 8.958], [9.948, 6.637, 5.488], [6.011, 10.142, 7.422], [7.526, 5.428, 5.794], [3.883, 7.223, 9.603], [5.747, 3.474, 6.196], [6.216, 9.281, 14.054], [4.978, 2.168, 6.735], [9.982, 3.252, 17.298], [1.653, 3.49, 16.324], [4.911, 2.234, 8.378], [9.001, 5.64, 6.343], [5.459, 0.077, 11.178], [5.216, 6.1, 6.156], [1.629, 1.094, 7.68], [3.355, 6.123, 13.499], [0.963, 3.523, 7.843], [7.589, 8.407, 13.96], [9.623, 6.854, 9.17], [5.187, 1.722, 14.997], [6.079, 4.173, 16.71], [8.768, 6.735, 11.881], [4.085, 5.749, 10.09], [8.787, 5.123, 12.233], [4.616, 5.368, 12.677], [6.573, 4.87, 8.249], [2.074, 9.091, 7.334], [1.087, 0.51, 16.193], [2.751, 3.977, 11.404], [2.352, 6.66, 12.308], [6.198, 5.462, 18.067], [10.114, 1.401, 11.233], [6.244, 4.941, 6.642], [4.938, 7.596, 6.684], [1.471, 7.997, 8.329], [6.199, 8.6, 6.956], [1.042, 6.544, 5.805], [1.518, 5.007, 5.521], [0.704, 3.779, 6.24], [1.028, 6.653, 18.684], [9.072, 1.722, 14.974], [6.369, 6.609, 22.162], [9.869, 4.086, 21.972], [6.322, 9.336, 19.808], [8.118, 5.493, 22.454], [8.114, 9.372, 23.908], [8.147, 10.139, 20.25], [6.368, 4.084, 21.97], [9.746, 5.568, 18.807], [2.868, 6.608, 22.163], [4.691, 2.757, 20.176], [4.618, 5.494, 22.454], [1.117, 0.246, 22.44], [8.121, 6.934, 23.974], [6.286, 0.204, 18.218], [9.867, 1.365, 22.154], [2.564, 8.001, 17.967], [8.17, 2.821, 19.524], [1.202, 5.307, 20.345], [4.628, 5.316, 20.205], [4.616, 9.373, 23.912], [4.618, 6.933, 23.977], [4.616, 8.054, 19.679], [6.365, 9.337, 21.958], [4.616, 4.12, 23.923], [9.868, 6.611, 22.152], [4.616, 1.678, 23.968], [9.868, 9.34, 21.956], [6.369, 8.083, 23.544], [4.405, 6.711, 18.214], [4.636, 0.039, 20.254], [2.868, 9.334, 21.958], [6.343, 4.141, 19.846], [9.807, 3.966, 19.907], [3.171, 2.752, 18.158], [1.038, 2.901, 19.54], [1.117, 5.494, 22.453], [9.868, 8.081, 23.539], [1.119, 4.12, 23.925], [1.117, 1.677, 23.97], [10.071, 0.712, 18.441], [2.868, 8.083, 23.545], [2.867, 1.36, 22.152], [1.086, 9.167, 14.385], [10.073, 9.559, 19.728], [9.868, 2.827, 23.552], [6.367, 2.826, 23.55], [0.299, 5.868, 16.663], [1.358, 1.77, 17.766], [8.116, 4.119, 23.926], [2.782, 5.498, 18.372], [2.866, 4.084, 21.969], [7.954, 5.218, 20.41], [1.239, 0.066, 20.327], [4.616, 0.244, 22.438], [1.113, 6.932, 23.974], [6.367, 1.361, 22.156], [6.441, 9.332, 16.468], [2.874, 4.012, 19.815], [8.117, 1.678, 23.972], [2.795, 9.263, 19.74], [1.149, 8.088, 20.104], [8.875, 9.333, 13.785], [5.801, 1.405, 13.553], [1.116, 9.372, 23.91], [9.969, 10.414, 15.03], [8.117, 0.247, 22.439], [6.319, 2.773, 15.586], [2.929, 0.25, 18.249], [4.61, 1.455, 18.694], [2.868, 2.826, 23.548], [6.066, 3.002, 17.975], [8.388, 10.163, 16.399], [8.392, 6.59, 17.359], [3.581, 7.356, 14.502], [0.122, 5.748, 9.857], [10.062, 4.301, 14.728], [7.553, 7.312, 12.792], [0.782, 4.948, 11.773], [5.063, 0.352, 15.947], [1.723, 9.029, 12.12], [3.732, 2.349, 15.048], [7.566, 7.771, 15.502], [5.248, 10.359, 12.9], [9.932, 8.128, 18.26], [7.547, 4.704, 16.113], [8.259, 1.7, 17.514], [8.283, 3.434, 13.817], [4.869, 8.121, 16.761], [7.029, 8.232, 18.248], [0.32, 0.242, 12.1], [2.548, 4.926, 14.241], [2.985, 9.25, 15.581], [3.183, 3.918, 15.515]]}, "structure_after_r2SCAN": {"cell_angstrom": [10.5, 10.5, 29.0], "elements": "O O Si O Si O O O O O Si Si O O O O O O O Si O O Si O O O O O Si O O O O Si O Si O Si O O Si O O O Si O O O Si O Si Si Si Si Si O O O O O O O O O Si Si Si Si O Si O Si Hf O O O Hf Hf O O O O O O Hf Hf O O O O O O O O O O O O O O O Hf Hf O O Hf Hf O O Hf Hf O O O Hf O O Hf Hf Hf O Hf O O O O O Hf O O Hf Hf O Hf O O O O Hf Hf O O Hf Hf O O Th O O O O Th O Th O O Al O O Th Th O O O O Th Al", "tags": "00010011011110000011101100110101000001010110010010111111110011111000000011221221212122212111122122222211211112222122112211212112221121111212111211111111111111111111111", "positions_angstrom": [[3.497, 2.172, 6.121], [4.709, 10.22, 8.448], [0.591, 2.062, 8.483], [7.356, 2.536, 9.237], [2.102, 1.363, 6.131], [1.678, 7.81, 5.023], [0.724, 2.022, 10.089], [4.714, 5.254, 15.966], [9.574, 1.588, 8.139], [8.872, 0.838, 10.458], [5.997, 3.398, 9.096], [0.262, 4.788, 15.774], [5.392, 3.77, 10.581], [1.025, 2.388, 5.466], [9.637, 4.157, 6.214], [4.038, 8.484, 5.675], [7.383, 0.137, 8.09], [5.687, 0.768, 6.281], [4.694, 8.386, 10.397], [4.19, 4.704, 11.246], [9.669, 3.055, 11.894], [10.448, 8.305, 8.756], [4.424, 9.996, 10.037], [3.577, 10.245, 13.21], [1.365, 6.654, 7.404], [8.922, 6.267, 7.834], [8.417, 7.349, 10.12], [2.296, 7.733, 9.689], [2.509, 8.99, 5.781], [10.259, 7.545, 12.05], [2.26, 10.498, 5.256], [2.883, 10.251, 10.456], [4.19, 7.248, 8.052], [8.236, 1.189, 8.958], [9.948, 6.637, 5.488], [6.011, 10.142, 7.422], [7.526, 5.428, 5.794], [3.88, 7.266, 9.603], [5.747, 3.474, 6.196], [6.263, 9.757, 13.804], [4.978, 2.168, 6.735], [9.725, 4.134, 16.932], [1.536, 3.804, 16.053], [4.911, 2.234, 8.378], [9.001, 5.64, 6.343], [5.482, 0.23, 10.984], [5.216, 6.1, 6.156], [1.629, 1.094, 7.68], [3.424, 6.401, 13.417], [0.963, 3.523, 7.843], [7.635, 8.896, 13.584], [9.619, 6.891, 9.13], [5.167, 2.236, 14.617], [6.243, 4.706, 16.185], [8.737, 7.092, 11.679], [4.059, 5.781, 10.062], [8.694, 5.518, 12.094], [4.63, 5.534, 12.623], [6.573, 4.87, 8.249], [2.074, 9.091, 7.334], [1.239, 0.956, 15.694], [2.718, 4.102, 11.491], [2.393, 6.913, 12.231], [6.486, 5.919, 17.541], [10.101, 1.651, 11.213], [6.244, 4.941, 6.642], [4.938, 7.596, 6.684], [1.471, 7.997, 8.329], [6.199, 8.6, 6.956], [1.042, 6.544, 5.805], [1.518, 5.007, 5.521], [0.704, 3.779, 6.24], [1.255, 7.143, 18.159], [9.168, 2.268, 14.687], [6.618, 7.083, 21.566], [10.118, 4.56, 21.376], [6.556, 9.771, 19.273], [8.368, 5.968, 21.858], [8.364, 9.847, 23.312], [8.397, 10.597, 19.689], [6.618, 4.558, 21.374], [9.971, 6.252, 18.459], [3.118, 7.082, 21.568], [4.899, 3.204, 19.564], [4.867, 5.968, 21.858], [1.366, 0.72, 21.844], [8.371, 7.408, 23.378], [6.561, 0.678, 17.756], [10.117, 1.839, 21.558], [2.787, 8.462, 17.455], [8.347, 3.263, 19.097], [1.483, 5.762, 19.776], [4.842, 5.778, 19.59], [4.865, 9.848, 23.316], [4.868, 7.407, 23.381], [4.848, 8.489, 19.155], [6.615, 9.811, 21.363], [4.866, 4.594, 23.327], [10.118, 7.085, 21.556], [4.866, 2.152, 23.373], [10.118, 9.814, 21.361], [6.618, 8.557, 22.949], [4.655, 7.086, 17.683], [4.856, 0.503, 19.676], [3.118, 9.808, 21.362], [6.605, 4.56, 19.281], [9.997, 4.466, 19.261], [3.435, 3.228, 17.484], [1.256, 3.398, 18.918], [1.366, 5.968, 21.857], [10.118, 8.556, 22.943], [1.368, 4.594, 23.329], [1.367, 2.151, 23.375], [10.292, 1.223, 17.935], [3.118, 8.557, 22.949], [3.117, 1.835, 21.557], [1.107, 9.373, 14.153], [10.311, 10.023, 19.154], [10.118, 3.301, 22.956], [6.617, 3.301, 22.955], [0.472, 6.356, 16.188], [1.636, 2.018, 17.345], [8.366, 4.594, 23.331], [2.966, 5.941, 17.768], [3.116, 4.558, 21.373], [8.153, 5.707, 19.823], [1.524, 0.569, 19.685], [4.866, 0.719, 21.842], [1.363, 7.407, 23.378], [6.617, 1.835, 21.56], [6.641, 9.836, 16.03], [3.095, 4.466, 19.215], [8.367, 2.152, 23.377], [3.07, 9.682, 19.211], [1.398, 8.562, 19.599], [8.864, 9.857, 13.315], [5.693, 1.836, 13.167], [1.366, 9.847, 23.315], [10.161, 10.922, 14.394], [8.367, 0.722, 21.843], [6.29, 3.369, 15.032], [3.213, 0.646, 17.646], [4.871, 1.901, 18.071], [3.117, 3.301, 22.952], [6.33, 3.475, 17.404], [8.553, 10.644, 15.912], [8.638, 7.057, 16.844], [3.708, 7.692, 14.316], [0.07, 5.834, 9.918], [10.192, 4.762, 14.251], [7.508, 7.77, 12.478], [0.779, 5.179, 11.907], [5.244, 0.955, 15.67], [1.678, 9.173, 11.977], [3.71, 2.818, 14.781], [7.732, 8.246, 15.093], [5.203, 10.727, 12.676], [10.22, 8.674, 17.668], [7.602, 5.287, 15.435], [8.46, 2.124, 17.023], [8.176, 3.859, 13.488], [5.091, 8.625, 16.377], [7.304, 8.671, 17.777], [0.315, 0.762, 12.385], [2.546, 5.316, 14.238], [3.069, 9.627, 15.339], [3.207, 4.302, 15.531]]}, "run_times": ["melt and quench of 2 cells with the learned potential PET-MAD, 64 runs (167 atoms): 3,600 to 5,682 s each on 4 vCPUs (AMD EPYC).", "r²SCAN relaxation, 127 runs (167 atoms): 162 to 1,112 s each on 16 vCPUs (AMD EPYC, Intel Xeon).", "HSE06 single point, 4 runs (167 atoms): 688 to 862 s each on 16 vCPUs (AMD EPYC, Intel Xeon)."]}